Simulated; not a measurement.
{"formula": "Ru2AlSi", "space_group": "Fm-3m", "property": "plasma frequency and Fermi velocity", "method": {"name": "r²SCAN", "program": "The DFT code and BoltzTraP2 26.3.1", "known_error": "In our tests on 28 metals, its plasma frequencies missed the measured ones by 13% in the median and were mostly too high, most of all in the magnets Fe and FeSn, at 1.7 and 2.6 times the measured."}, "notes": ["BoltzTraP2 interpolated the bands from 145 irreducible k-points. The sums over the Fermi surface are at 300 K, without spin–orbit coupling. The plasma frequency is Drude's, unscreened. All electrons are taken to have one mean free path λ, which isn't calculated. Correlations that make electrons heavier are left out."], "values": {"plasma_frequency_eV": 6.68, "rms_fermi_velocity_1e5_m_per_s": 7.3, "resistivity_times_mean_free_path_1e-16_ohm_m2": 9.29}, "structure": {"cell": {"a": 5.869}, "sites": [["Ru", "8c", 0.25, 0.25, 0.25], ["Al", "4a", 0, 0, 0], ["Si", "4b", 0.5, 0.5, 0.5]], "relaxed_in": "r²SCAN", "starting_structure": "a calculated one from the Open Quantum Materials Database"}, "ground_state": {"method": "r²SCAN", "program": "dft", "energy_above_hull_meV_per_atom": 9, "magnetic_order": "none"}, "notes_on_the_results": {"notes": ["On their own k-mesh, these sums have 0.41 states per eV and atom at the Fermi level.", "The remaining notes are on the crystal's structure and ground state.", "The crystal lies 9 meV per atom above another structure of this formula, one from OQMD in space group P4/mmm."]}, "run_times": {"this_property": ["r²SCAN single point with band energies, 3 runs (4 atoms, 1,024 k-points): from 4 s (bands at 56 k-points) to 9 s (bands at 320 k-points) on 4 vCPUs (AMD EPYC), summing to 19 s.", "BoltzTraP2, band interpolation and Boltzmann transport, 2 runs (4 atoms, 6 bands): 14 s (145 irreducible k-points) and 15 s (56 irreducible k-points) on 4 vCPUs (AMD EPYC).", "Together these used 3.2 vCPU-minutes."]}}